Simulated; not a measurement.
{"formula": "HfGe2", "space_group": "Cmcm", "property": "dilute substitutional solute", "of": {"solute": "Ag"}, "method": {"name": "r²SCAN supercell, relaxed in a fixed cell and corrected for its strain", "program": "dft", "known_error": "In pure non-magnetic metals, plain r²SCAN missed 22 measured heats of solution by 0.13 eV on average and up to 0.5, 32 changes of volume by 0.6 Å³ and up to 3.8, with transition metals' the worst, and 18 bindings with a vacancy by 0.07 eV and up to 0.2, and all three heats at saturation were 0.3 to 0.7 eV too high; no compound was checked."}, "notes": ["One atom of Ag took the place of one of Ge or Hf in a supercell of 54 atoms that repeats every 9.4 Å, and the atoms were relaxed in the fixed cell. Each of three unlike sites was calculated.", "An element's sites are numbered in the order in which the structure lists them.", "The values leave out spin–orbit coupling."], "caution": "Some of these results are doubtful; see the notes after them.", "values": {"replaces": "Ge", "site": ["Ge", "4c", 0, 0.7499, 0.25], "heat_of_solution_from_its_element_eV": 0.24, "chemical_potential_of_the_replaced_atom_for_that_heat_from_its_element_eV": -0.06, "heat_of_solution_at_saturation_eV": 0.24, "change_of_volume_Å3_per_solute_atom": -0.5}, "structure": {"cell": {"a": 3.788, "b": 15.046, "c": 3.747}, "sites": [["Hf", "4c", 0, 0.1065, 0.25], ["Ge", "4c", 0, 0.4409, 0.25], ["Ge", "4c", 0, 0.7499, 0.25]], "relaxed_in": "r²SCAN", "starting_structure": "a measured one from the Crystallography Open Database"}, "ground_state": {"method": "r²SCAN", "program": "dft", "energy_above_hull_meV_per_atom": 0, "magnetic_order": "none"}, "notes_on_the_results": {"notes": ["Its heat of solution on Ge2 is 0.24 eV, counted from fcc Ag (space group Fm-3m). That is for the growth of the host that favours the solute most, with a chemical potential, counted from the element at 0 K, of −0.06 eV for Ge, in equilibrium with solid HfGe (structure by analogy). The heat would be 0.52 eV on Ge1 and 1.98 eV on Hf, in the growth that favours each. So those differences needn't be site preferences. The Ag prefers the site of Ge2 to that of Hf by 1.86 eV where the host is grown poorest in Ge, and the site of Ge2 to that of Hf by 1.68 eV where it is poorest in Hf. None of the compounds of Ag that were calculated would form first in that growth, so the heat at saturation is the same. The higher the heat at saturation, the less dissolves.", "With the Ag on Ge2, relaxing moves the nearest atoms: 4 Ge by 0.02 Å inwards; 4 Hf by 0.09 Å outwards. The Ag stays on the site, and as nearest neighbours has 4 Ge at 2.64 Å and 4 Hf at 2.96 Å. By the cell's stress and the host's bulk modulus, each atom of Ag would shrink the crystal by 0.5 Å³, or 3% of a mean atom's volume. The Ag has next to no moment.", "On Ge1 the Ag would change the volume by +1.9 Å³, and has 2 Ge at 2.51 Å and 4 Hf at 2.84 Å. On Hf it would change the volume by +5.5 Å³, ends 0.54 Å off the site, and has 6 Ge at 2.53 to 2.92 Å.", "No site between the atoms was calculated. Each cell was relaxed again after the Ag had been pushed 0.3 Å off its place, so that no symmetry could hold it. That lowered the cell's energy by 0.02 eV for the lone Ag on Hf, and the results above are for that form. A lower form may still have been missed. Zero-point motion and the entropy of vibrations are left out."]}, "run_times": {"this_property": ["Choice of a supercell: 3 s on 16 vCPUs (AMD EPYC).", "r²SCAN single point (6 atoms, 1,296 k-points): 21 s on 4 vCPUs (AMD EPYC).", "r²SCAN single point, 2 runs (6 atoms, 1,296 k-points): 23 s each on 4 vCPUs (AMD EPYC).", "r²SCAN single point, 8 runs (54 atoms): from 47 s (16 k-points, spin-polarised) to 5.0 min (144 k-points) on 16 vCPUs (AMD EPYC), summing to 17 min.", "r²SCAN relaxation in a fixed cell, 10 runs (54 atoms, 16 k-points): from 24 s (4 steps) to 1.8 min (9 steps) on 16 vCPUs (AMD EPYC), summing to 8.9 min.", "Together these used 6.9 vCPU-hours.", "Its runs, timed or not, include those on the perfect crystal, but not any shared ones behind its elements' energies and its competing phases."]}}